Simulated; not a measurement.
{"formula": "SrZnO2", "space_group": "I-42d", "property": "elastic stiffness", "method": {"name": "r²SCAN, from the stresses under strains of about 1% with the atoms relaxed, at 0 K", "program": "dft", "known_error": "In our tests of r²SCAN on semiconductors and insulators without moments, the bulk modulus was typically 6% from the measured one (167 crystals), and the shear modulus 4%, mostly too high (57)."}, "notes": ["The constants are the independent ones, in Voigt's notation, with x along a and y in the plane of a and b.", "The remaining notes are on the crystal's structure and ground state.", "The gap in r²SCAN is typically 20 to 30% too narrow, by our tests."], "values": {"bulk_modulus_GPa": null, "shear_modulus_GPa": null, "young_modulus_GPa": null, "poisson_ratio": null, "elastically_stable": false, "elastic_constants_GPa": {"C11": 232, "C12": 95.0, "C13": 70.6, "C33": 78.7, "C44": 30.8, "C66": -35.7}, "density_g_per_cm3": 5.4}, "structure": {"cell": {"a": 5.712, "c": 6.971}, "sites": [["Sr", "4a", 0, 0, 0], ["Zn", "4b", 0, 0, 0.5], ["O", "8d", 0.3141, 0.25, 0.125]], "relaxed_in": "r²SCAN", "starting_structure": "a calculated one from the Alexandria database"}, "ground_state": {"method": "r²SCAN", "program": "dft", "energy_above_hull_meV_per_atom": 97, "magnetic_order": "none"}, "notes_on_the_results": {"notes": ["The crystal is mechanically unstable, and has no moduli: the strain ε₆ lowers its energy.", "The remaining notes are on the crystal's structure and ground state.", "The crystal lies 97 meV per atom above another structure of this formula, a measured one (COD 1540012) in space group Pnma."]}, "run_times": {"this_property": ["r²SCAN relaxation in a fixed cell for the elastic constants, 2 runs (8 atoms, 192 k-points, 4 steps): 9 to 11 s each on 16 vCPUs (Intel Xeon).", "r²SCAN relaxation in a fixed cell for the elastic constants, 3 runs (8 atoms, 192 k-points): from 6 s (1 step) to 20 s (5 steps) on 4 vCPUs (AMD EPYC), summing to 46 s.", "Together these used 8.4 vCPU-minutes."]}}